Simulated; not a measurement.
{"formula": "LaMg7Ni5", "space_group": "Imm2", "property": "Bader charges", "method": {"name": "r²SCAN, with Bader's analysis of the density", "program": "our DFT code", "known_error": "In our tests on over 100 crystals, our DFT code's and VASP's mean charges of an element differed by 0.01 e in the median, and by about 0.3 e at most, in perchlorates, where our DFT code's match a calculation with all the electrons."}, "notes": ["Sites are numbered by element in the order of the structure's list, and are given only where an element's atoms differ by 0.05 e or more.", "A Bader charge is not an oxidation state: in a salt it's usually smaller, and in an alloy it also counts how the atoms share the space.", "Our own script averages the atoms' charges, and gives any maximum of the density on a bond between two like atoms of a non-metal or metalloid to those atoms.", "Electrons between the atoms, as in an electride, count as an atom's unless the density has a maximum there."], "values": {"mean_charges_e": {"La": 1.06, "Mg": 1.32, "Ni": -2.06}, "charges_of_unlike_sites_e": {"Mg1": 1.22, "Mg2": 1.24, "Mg3": 1.29, "Mg4": 1.38, "Mg5": 1.37, "Ni1": -1.41, "Ni2": -2.22}, "mean_basin_volumes_Å3": {"La": 24.1, "Mg": 8.0, "Ni": 28.0}}, "structure": {"cell": {"a": 5.281, "b": 9.087, "c": 9.173}, "sites": [["La", "2a", 0, 0, 0], ["Mg", "2a", 0, 0, 0.3171], ["Mg", "2a", 0, 0, 0.6376], ["Mg", "2b", 0, 0.5, 0.2233], ["Mg", "4d", 0, 0.2909, 0.4587], ["Mg", "4d", 0, 0.3424, 0.9335], ["Ni", "2b", 0, 0.5, 0.6796], ["Ni", "8e", 0.2448, 0.2404, 0.198]], "relaxed_in": "r²SCAN", "starting_structure": "a calculated one from the Alexandria database"}, "ground_state": {"method": "r²SCAN", "program": "our DFT code", "energy_above_hull_meV_per_atom": 81, "magnetic_order": "none"}, "run_times": {"this_property": ["Our DFT code, r²SCAN single point with Bader charges (13 atoms, 384 k-points): 30 s on 16 vCPUs (Intel Xeon)."]}}